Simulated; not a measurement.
{"formula": "ScPdPtAu", "space_group": "I-4m2", "property": "electric field gradients and quadrupole couplings", "method": {"name": "r²SCAN", "program": "our DFT code", "known_error": "These runs use's own PAW data, which differ from the ground state's."}, "notes": ["The gradients are for atoms at rest. Vzz is the tensor's principal value of largest size. A coupling is the size of eQVzz/h, for the isotope's tabulated quadrupole moment Q (Stone, IAEA, INDC(NDS)-0833, 2021).", "Spin–orbit coupling is left out, which can move the gradients at and beside Pt and Au. In our tests it moved some heavy elements' by next to nothing, and Bi's in Bi₂Se₃ by over half.", "We haven't compared a gradient at Pt with measurement, so the known error doesn't cover it."], "caution": "Some of these results are doubtful; see the notes after them.", "values": {"sites": {"Sc": {"Vzz_1e21_V_per_m2": -1.64, "asymmetry": 0.0, "isotope": "45Sc", "quadrupole_coupling_size_MHz": 8.75, "highest_NQR_line_MHz": 1.87}, "Pd": {"Vzz_1e21_V_per_m2": 8.55, "asymmetry": 0.0, "isotope": "105Pd", "quadrupole_coupling_size_MHz": 136, "highest_NQR_line_MHz": 40.9}, "Pt": {"Vzz_1e21_V_per_m2": 16.6, "asymmetry": 0.0}, "Au": {"Vzz_1e21_V_per_m2": -23.4, "asymmetry": 0.0, "Vzz_axis": "along c", "isotope": "197Au", "quadrupole_coupling_size_MHz": 310, "highest_NQR_line_MHz": 155}}}, "structure": {"cell": {"a": 4.1, "c": 7.856}, "sites": [["Sc", "2a", 0, 0, 0], ["Pd", "2c", 0, 0.5, 0.25], ["Pt", "2d", 0, 0.5, 0.75], ["Au", "2b", 0, 0, 0.5]], "relaxed_in": "r²SCAN", "starting_structure": "a calculated one from the Alexandria database"}, "ground_state": {"method": "r²SCAN", "program": "our DFT code", "energy_above_hull_meV_per_atom": 41, "magnetic_order": "none"}, "notes_on_the_results": {"notes": ["By Löwdin's projections in our DFT code, Au's d orbitals hold 9.66 electrons, and dxy + dx²−y² − (dxz + dyz)/2 − dz² is −0.03, with z along the axis of Vzz. These counts move charge from anions to cations, so they compare only between sites with like neighbours, and to about 0.03 electron. A positive imbalance makes Vzz more positive, but uneven p orbitals, which aren't counted, often outweigh it.", "The gradient at Pd and Pt is what is left of large parts that cancel. In our repeats of gradients over 0.3 × 10²¹ V/m² that passed our other checks, our DFT code's and VASP's sizes differed by over a quarter at 3 of 36 sites of Pd.", "The gradient at Au is less sure than the known error says. Those of linear gold(I) were 11 to 38% too small, and those of square-planar gold(III) up to 1.9 mm/s off, most of all where the measured one is near zero.", "At Sc, Pd and Pt, a coarser mesh of k-points may change the gradient by up to a quarter, or by 0.04 × 10²¹ V/m² where it is small."]}, "run_times": {"this_property": ["Our DFT code, r²SCAN single point with electric field gradients (4 atoms, 16,000 k-points): 5.8 min on 4 vCPUs (Intel Xeon).", "Our DFT code, r²SCAN single point with electric field gradients on a coarser k-mesh as a check (4 atoms, 6,400 k-points): 86 s on 4 vCPUs (Intel Xeon).", "Our DFT code, r²SCAN single point (4 atoms, 3,456 k-points): 27 s on 4 vCPUs (AMD EPYC).", "Together these used 31 vCPU-minutes."]}}